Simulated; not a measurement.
{"conductor": "CoSi2 (fluorite)", "grain_boundary": "asymmetric 54.0° boundary (-2 -11 8)/(-4 -1 2) (Σ63)", "series": ["Asymmetric high-angle grain boundaries in CoSi2 (fluorite)", "The asymmetric 54.0° boundary (-2 -11 8)/(-4 -1 2) (Σ63) in cubic conductors"], "method_of_the_energies": "Plane-wave PAW DFT in our DFT code, at 0 K, without vibrations or spin–orbit coupling. The periodic cell has 462 atoms, and two boundaries about 15 Å apart, which an inversion makes alike. r²SCAN relaxed its atoms (to 0.015 eV/Å, on a coarser mesh, and without the program's test for saddles) and its third vector. The energies are single points on a mesh of 12 k-points in the whole zone, in a single layer along the normal, with a Gaussian smearing of 0.15 eV extrapolated to none, and with the search for lower electronic states on. Those in PBEsol and RPBE are on r²SCAN's structures, scaled evenly to each method's own bulk volume. The plane waves fade out smoothly around 510 eV in r²SCAN, 450 eV in PBEsol and 450 eV in RPBE. The boundary's energy is the excess over the perfect crystal, on the same k-points in the plane, so that much of their error cancels.", "method_of_the_resistance": "Landauer transmission at zero bias between two semi-infinite perfect crystals, from plane-wave PAW DFT in our DFT code, in r²SCAN, PBEsol and LAK (the meta-GGA of Lebeda, Aschebrock and Kümmel), all on one structure. The junction's potential comes from a slab of 700 atoms, with about 15 Å or more of each crystal, k-points that span 38 Å or more, a Gaussian smearing of 0.1 eV and no search for lower electronic states. Each crystal's potential comes from a bulk run of its own. The plane waves fade out smoothly around 510 eV in r²SCAN, 390 eV in PBEsol and 570 eV in LAK. The conductance per area, G, is averaged over the electrons' energies at 300 K, with the atoms at rest, and is summed over 32 inequivalent k-points in r²SCAN, on a fixed mesh of 10×6. With G₁ and G₂ the perfect crystals' ballistic conductances, the specific resistance is 1/G − (1/G₁ + 1/G₂)/2, a formula that takes the arriving electrons' directions to be randomised. 1 fΩ m² is 10⁻¹⁵ Ω m². The junction is one boundary of the periodic cell, cut midway to the next on each side, and not relaxed again. The program's second, refined self-consistent run was left out.", "structure_found_by": "Learned potentials only proposed the structures. 4 independent searches, and one more from their best, made 4,194 trials on the learned PET-MAD-XS, many with annealing, that varied the grains' slide and the boundary's number of atoms, and exchanged unlike atoms, at the crystal's own composition. The learned PET-MAD ranked the best, and another learned potential annealed the lowest again. r²SCAN relaxed 32 candidates, and this is the lowest that ended soundly, as the relaxation's mesh ranked them. No larger repeat was tried, and the search kept the boundary to a layer about 10 Å thick.", "tests": "These tests began from our usual meshes, which have a single layer of k-points along the normal. We tested one randomly drawn high-angle boundary in each of nine conductors, in r²SCAN. Grains about 1.7 times as thick changed the energy by at most 3%. Outside MoSi2, they changed the resistance by 4% in Cu and by under 2% in the rest. In six, 18 Å of each crystal in place of 11, and a finer sum over k-points, each changed the resistance by under 1%. MoSi2's changed by 7% with a longer slab and by 2% with a finer sum. Searches twice as long, from other seeds, changed the energy by at most 1.9% for eight boundaries in elemental metals and eight in compounds, but two of their resistances by 5 and 9%. For one boundary each in CoAl, RhAl, IrAl, NiSi and NiSi2, 22 Å of each crystal in place of 15 changed the resistance by at most 0.4%, though a crystal's potential had strayed by up to 0.5 eV. On 15 ordered grain boundaries in 11 conductors, 25 Å of each crystal in the slab changed the resistance by at most 0.5%. As a second code, SIESTA with TBtrans repeated 21 of our smaller general boundaries and faults in PBEsol, on the same structures and by the same formula. Of those, 9 had guests, and all were drawn at random. Our DFT code's whole resistance differed from SIESTA's by a median 0.9%, and by at most 19%.", "lab_check": "We found no usable measurement of the resistance of a boundary or fault in such a compound. On elemental metals' clean boundaries this method missed its lab check, as in earlier studies, since real polycrystals resisted up to several times as much. These energies haven't been compared with measurements.", "geometry": {"chosen": "At random, from the boundaries with unlike planes on the two sides that fit a small periodic cell, are turned by over 15° and lie over 10° from a symmetric one, leaving out those near Σ3 to Σ11. It stands for a general boundary, but isn't a draw from a real film's.", "lower grain": {"plane": "(-2 -11 8)", "along_x": "[-1 -2 -3]"}, "upper grain": {"plane": "(-4 -1 2)", "along_x": "[-1 -2 -3]"}, "disorientation_deg": 54.0, "that_smallest_equivalent_rotation's_axis_from_the_boundary's_normal_deg": 26, "sigma": 63, "largest_strain_of_either_grain_in_the_plane_percent": 0.0, "r²SCAN_lattice_constants_A": [5.316, 5.316, 5.316]}, "doubts": ["Some of these results are doubtful; see the notes after them."], "energy_J_m2": {"r²SCAN": 1.37, "PBEsol": 1.26, "RPBE": 1.1}, "resistance": {"r²SCAN": {"specific_resistance_fOhm_m2": 2.22, "conductance_per_fOhm_m2": 0.2886, "perfect_crystal's_ballistic_conductance_per_fOhm_m2": {"lower grain": 0.801, "upper grain": 0.804}, "percent_of_channels_reflected": {"lower grain": 64.0, "upper grain": 64.1}, "percent_that_must_reflect_for_want_of_a_channel_at_the_same_wavevector_of_this_cell": {"lower grain": 3.0, "upper grain": 3.0}, "change_in_the_resistance_on_every_other_k_point_percent": 0.2}, "PBEsol": {"specific_resistance_fOhm_m2": 2.09, "conductance_per_fOhm_m2": 0.3005, "perfect_crystal's_ballistic_conductance_per_fOhm_m2": {"lower grain": 0.807, "upper grain": 0.81}, "percent_of_channels_reflected": {"lower grain": 62.7, "upper grain": 62.9}, "percent_that_must_reflect_for_want_of_a_channel_at_the_same_wavevector_of_this_cell": {"lower grain": 3.0, "upper grain": 3.0}, "change_in_the_resistance_on_every_other_k_point_percent": 0.2}, "LAK": {"specific_resistance_fOhm_m2": 2.35, "conductance_per_fOhm_m2": 0.2774, "perfect_crystal's_ballistic_conductance_per_fOhm_m2": {"lower grain": 0.796, "upper grain": 0.799}, "percent_of_channels_reflected": {"lower grain": 65.2, "upper grain": 65.3}, "percent_that_must_reflect_for_want_of_a_channel_at_the_same_wavevector_of_this_cell": {"lower grain": 3.0, "upper grain": 4.0}, "change_in_the_resistance_on_every_other_k_point_percent": 0.1}}, "its_range_across_methods_as_percent_of_their_mean": 11.7, "resistivity_that_one_such_boundary_across_a_line_every_10_nm_would_add_uOhm_cm": {"r²SCAN": 22.2, "PBEsol": 20.9, "LAK": 23.5}, "resistance_over_that_of_a_wall_that_scatters_every_electron_at_random": {"r²SCAN": 1.8, "PBEsol": 1.7, "LAK": 1.9}, "copper_by_the_same_methods": {"of": "the same boundary", "specific_resistance_fOhm_m2": {"r²SCAN": 0.191, "PBEsol": 0.19, "LAK": 0.199}, "this_one's_over_that": {"r²SCAN": 12, "PBEsol": 11, "LAK": 12}}, "another_form_of_this_boundary": {"about": "In r²SCAN, the highest form on which one of the searches ended, as the relaxation's mesh ranked them.", "energy_J_m2": 1.43, "specific_resistance_fOhm_m2": 2.27}, "the_boundary": {"about": "In r²SCAN, against the perfect crystal with as many atoms. An atom is disturbed if its dozen or so nearest neighbours lie, as a root mean square, over 0.23 Å from their places on either side, where one of the wrong element counts as missing.", "repeat's_area_A2": 194.2, "excess_volume_A3_per_A2": 0.17, "disturbed_atoms_per_nm2": 57.7, "thickness_of_their_layer_A": 8.3, "change_in_pairs_within_2.48_A_per_nm2": {"Si–Si": 9.8, "Si–Co": -18.0, "Co–Co": 0.5}, "shortest_distances_A": {"Si–Si": {"here": 2.33, "in_the_bulk": 2.66}, "Si–Co": {"here": 2.17, "in_the_bulk": 2.3}, "Co–Co": {"here": 2.41, "in_the_bulk": 3.76}}, "roomiest_hole's_distance_to_its_atoms_A": {"here": 2.36, "in_the_bulk": 2.3}}, "structure": {"repeat_in_the_plane_A": [[9.9445, 0.0, 0.0], [0.0, 19.5305, 0.0]], "lower_crystal": {"fills_the_heights_below_A": -0.048, "vectors_A": [[-9.9445, 0.0, 0.0], [0.0, -19.5305, 0.0], [-2.131, -6.1485, 0.1933]], "atoms_A": [["Co", 0.0, -9.765, 0.0], ["Si", -2.131, -9.042, -0.483], ["Si", -6.393, -7.595, -1.45]]}, "atoms_between_A": [["Co", 0.0, 9.765, 0.0], ["Si", 6.409, 1.776, 0.037], ["Si", 1.419, 11.569, 0.06], ["Co", 7.828, 3.583, 0.202], ["Si", 4.25, 15.227, 0.323], ["Si", 9.234, 5.407, 0.341], ["Si", 7.123, 18.82, 0.41], ["Si", 2.136, 9.039, 0.445], ["Co", 5.667, 17.032, 0.461], ["Co", 3.553, 10.857, 0.549], ["Si", 4.967, 12.677, 0.713], ["Si", 0.01, 2.858, 0.731], ["Co", 1.422, 4.68, 0.772], ["Si", 2.832, 6.499, 0.834], ["Si", 7.806, 16.287, 0.889], ["Co", 9.24, 18.1, 0.933], ["Si", 5.68, 10.145, 1.06], ["Si", 0.717, 0.37, 1.118], ["Co", 7.094, 11.95, 1.204], ["Si", 3.557, 3.941, 1.205], ["Si", 8.497, 13.769, 1.262], ["Co", 4.972, 5.763, 1.293], ["Si", 6.394, 7.576, 1.447], ["Si", 1.419, 17.374, 1.45], ["Si", 4.292, 1.432, 1.597], ["Si", 9.213, 11.199, 1.647], ["Co", 0.696, 13.032, 1.663], ["Co", 2.84, 19.172, 1.679], ["Si", 7.107, 5.065, 1.793], ["Si", 2.127, 14.832, 1.808], ["Co", 8.516, 6.881, 1.971], ["Si", 9.918, 8.695, 2.041], ["Co", 6.426, 0.686, 2.074], ["Si", 4.965, 18.428, 2.148], ["Si", 2.838, 12.329, 2.154], ["Si", 7.858, 2.491, 2.22], ["Co", 4.257, 14.148, 2.352], ["Si", 0.708, 6.138, 2.417], ["Co", 2.102, 7.964, 2.474], ["Si", 5.652, 15.968, 2.516], ["Si", 3.558, 9.741, 2.541], ["Si", 8.551, 19.494, 2.641], ["Si", 1.406, 3.633, 2.812], ["Co", 0.026, 1.784, 2.828], ["Si", 6.376, 13.383, 2.843], ["Si", 4.248, 7.277, 2.859], ["Si", 9.242, 16.991, 2.952], ["Co", 7.777, 15.214, 2.952], ["Co", 5.69, 9.048, 3.067], ["Si", 7.066, 10.872, 3.229], ["Co", 3.533, 2.848, 3.244], ["Si", 4.984, 4.655, 3.284], ["Si", 9.92, 14.462, 3.307], ["Si", 2.133, 1.028, 3.36], ["Co", 1.447, 16.269, 3.455], ["Si", 0.71, 11.872, 3.613], ["Si", 7.786, 8.299, 3.626], ["Si", 5.713, 2.215, 3.649], ["Si", 2.869, 18.106, 3.721], ["Co", 9.177, 10.105, 3.738], ["Co", 7.178, 3.997, 3.81], ["Si", 8.545, 5.841, 3.995], ["Si", 3.573, 15.548, 4.047], ["Co", 2.847, 11.194, 4.12], ["Si", 1.394, 9.408, 4.121], ["Si", 6.44, 19.161, 4.124], ["Si", 4.262, 13.008, 4.317], ["Co", 4.963, 17.387, 4.327], ["Si", 9.311, 3.25, 4.466], ["Co", 0.703, 5.106, 4.495], ["Si", 2.052, 6.969, 4.545], ["Si", 7.09, 16.597, 4.648], ["Co", 8.604, 18.37, 4.691], ["Si", 4.921, 10.452, 4.708], ["Co", 4.207, 6.18, 4.811], ["Si", 2.833, 4.336, 4.822], ["Si", 0.057, 0.734, 4.855], ["Co", 6.334, 12.286, 4.944], ["Si", 7.75, 14.089, 4.949], ["Si", 5.63, 7.964, 5.067], ["Si", 0.79, 17.616, 5.095], ["Co", 9.913, 13.24, 5.238], ["Si", 6.363, 5.509, 5.261], ["Si", 3.589, 1.802, 5.311], ["Si", 1.398, 15.048, 5.358], ["Si", 8.452, 11.519, 5.384], ["Co", 2.12, 19.456, 5.608], ["Co", 5.789, 1.245, 5.623], ["Si", 2.118, 12.622, 5.646], ["Co", 7.766, 7.247, 5.765], ["Si", 9.138, 9.133, 5.824], ["Si", 7.26, 3.025, 5.866], ["Si", 4.43, 18.967, 5.983], ["Co", 3.498, 14.347, 6.047], ["Si", 7.815, 0.469, 6.085], ["Si", -0.005, 6.569, 6.136], ["Si", 2.764, 10.234, 6.178], ["Co", 1.295, 8.477, 6.237], ["Si", 4.933, 16.146, 6.248], ["Si", 8.798, 17.048, 6.532], ["Si", 0.816, 4.13, 6.557], ["Si", 3.47, 7.516, 6.562], ["Si", 5.607, 13.695, 6.592], ["Co", 4.863, 9.351, 6.688], ["Co", 9.349, 2.131, 6.699], ["Si", 4.372, 5.108, 6.716], ["Co", 7.06, 15.513, 6.759], ["Co", 2.947, 3.328, 6.876], ["Si", 6.285, 11.219, 6.903], ["Si", 9.212, 14.533, 6.919], ["Si", 1.623, 1.573, 7.142], ["Si", 6.955, 8.775, 7.178], ["Si", 5.239, 2.684, 7.228], ["Si", 0.277, 12.16, 7.25], ["Co", 0.847, 16.109, 7.272], ["Co", 6.546, 4.749, 7.343], ["Si", 1.134, 18.447, 7.367], ["Co", 8.387, 10.73, 7.699], ["Co", 6.212, 0.164, 7.735], ["Si", 2.275, 14.408, 7.882], ["Co", 2.581, 12.208, 7.891], ["Si", 8.016, 6.449, 7.923], ["Si", 8.546, 3.937, 7.934], ["Si", 7.125, 17.652, 8.042], ["Co", 3.183, 18.896, 8.046], ["Si", 1.565, 7.383, 8.174], ["Co", 0.138, 5.611, 8.282], ["Co", 2.906, 5.616, 8.307], ["Si", 3.688, 16.654, 8.322], ["Si", 8.477, 0.27, 8.416], ["Si", 3.667, 10.099, 8.433], ["Si", 0.143, 9.299, 8.442], ["Si", 8.411, 12.958, 8.583], ["Co", 9.414, 17.758, 8.674], ["Si", 4.937, 12.253, 8.79], ["Si", 3.724, 3.581, 8.884], ["Co", 5.965, 10.033, 8.935], ["Si", 9.919, 2.182, 8.976], ["Si", 5.2, 5.573, 9.012], ["Si", 5.076, 18.561, 9.218], ["Si", 0.033, 15.524, 9.23], ["Co", 5.813, 16.382, 9.245], ["Co", 5.844, 3.308, 9.372], ["Si", 6.521, 14.292, 9.44], ["Si", 1.561, 11.093, 9.54], ["Si", 6.646, 7.878, 9.544], ["Co", 2.142, 2.209, 9.561], ["Si", 1.62, 17.712, 9.619], ["Si", 1.53, 4.434, 9.638], ["Si", 6.513, 1.179, 9.736], ["Co", 2.252, 15.545, 9.744], ["Co", 2.211, 8.956, 9.785], ["Co", 8.917, 7.676, 9.918], ["Si", 8.063, 9.954, 9.957], ["Si", 2.936, 13.291, 10.054], ["Si", 7.93, 16.476, 10.179], ["Si", 3.059, 6.802, 10.201], ["Si", 3.009, 0.181, 10.215], ["Si", 7.934, 3.279, 10.222], ["Co", 8.648, 14.246, 10.438], ["Co", 8.676, 1.165, 10.518], ["Si", 4.439, 8.948, 10.582], ["Si", 9.519, 5.604, 10.626], ["Si", 4.37, 15.376, 10.719], ["Si", 4.423, 2.236, 10.811], ["Si", 9.418, 12.175, 10.816], ["Si", 9.395, 18.577, 10.825], ["Co", 5.099, 13.18, 10.851], ["Co", 5.246, 6.812, 10.886], ["Si", 5.897, 11.028, 11.116], ["Co", 5.087, 0.1, 11.18], ["Si", 0.932, 7.731, 11.273], ["Si", 5.899, 4.556, 11.302], ["Si", 0.878, 1.218, 11.306], ["Si", 0.879, 14.34, 11.31], ["Si", 5.816, 17.448, 11.363], ["Co", 1.588, 12.162, 11.506], ["Co", 1.669, 5.555, 11.621], ["Co", 1.596, 18.621, 11.666], ["Si", 7.408, 6.71, 11.725], ["Si", 2.325, 9.984, 11.845], ["Si", 2.314, 3.371, 11.845], ["Si", 7.208, 13.168, 11.896], ["Si", 2.279, 16.445, 11.916], ["Si", 7.247, 0.111, 11.958], ["Co", 8.024, 10.95, 12.017], ["Co", 8.086, 4.545, 12.046], ["Co", 7.946, 17.468, 12.213], ["Si", 8.781, 8.811, 12.259], ["Si", 3.823, 5.646, 12.405], ["Si", 3.722, 12.136, 12.421], ["Si", 8.71, 2.322, 12.492], ["Si", 8.666, 15.31, 12.497], ["Si", 3.685, 18.552, 12.576], ["Co", 4.488, 9.978, 12.616], ["Co", 4.444, 3.444, 12.708], ["Co", 4.391, 16.379, 12.79], ["Si", 5.204, 7.811, 12.974], ["Si", 5.135, 14.222, 12.995], ["Si", 0.201, 11.033, 13.03], ["Si", 0.224, 4.503, 13.035], ["Si", 0.148, 17.505, 13.065], ["Si", 5.148, 1.262, 13.14], ["Co", 0.91, 8.861, 13.247], ["Co", 0.911, 2.327, 13.295], ["Co", 0.869, 15.345, 13.337], ["Si", 6.611, 3.441, 13.543], ["Si", 6.601, 9.959, 13.555], ["Si", 1.653, 6.71, 13.601], ["Si", 1.601, 13.184, 13.612], ["Si", 6.53, 16.386, 13.667], ["Si", 1.589, 0.161, 13.681], ["Co", 7.372, 7.784, 13.75], ["Co", 7.286, 1.261, 13.932], ["Co", 7.251, 14.213, 13.935], ["Si", 8.045, 5.607, 14.111], ["Si", 3.067, 8.896, 14.128], ["Si", 8.015, 12.053, 14.128], ["Si", 3.039, 2.325, 14.176], ["Si", 7.963, 18.587, 14.241], ["Si", 2.979, 15.342, 14.283], ["Co", 3.799, 6.724, 14.423], ["Co", 3.724, 13.177, 14.48], ["Co", 3.712, 0.147, 14.556], ["Si", 4.493, 11.02, 14.702], ["Si", 9.462, 7.781, 14.727], ["Si", 4.466, 4.534, 14.733], ["Si", 9.423, 1.244, 14.777], ["Si", 9.392, 14.268, 14.808], ["Si", 4.388, 17.477, 14.849], ["Co", 0.221, 5.608, 15.023], ["Co", 0.192, 12.098, 15.053], ["Co", 0.163, 18.589, 15.084]], "upper_crystal": {"fills_the_heights_above_A": 15.198, "vectors_A": [[0.0, -6.5102, 0.0], [9.9445, 0.0, 0.0], [-3.5516, -1.085, 0.58]], "atoms_A": [["Co", 0.192, -7.432, 15.053], ["Si", -1.939, -7.432, 14.183], ["Si", -6.201, -7.432, 12.444]]}}, "notes_on_the_results": {"doubts": ["Atoms in the middle between the two boundaries lie up to 0.2 Å from the crystal's sites, so the junction is strained where it meets the perfect crystals, and a longer cell may give other values.", "In PBEsol: a crystal's potential in the slab strays from its bulk's by over 0.15 eV somewhere, so the slab may be too short."]}, "run_times": ["r²SCAN relaxation of the bulk, in our DFT code (3 atoms): 9 s on 16 vCPUs (AMD EPYC).", "search for the boundary's low forms, on the learned potentials PET-MAD-XS and PET-MAD, 5 runs: 11,690 to 14,016 s each on 32 vCPUs (AMD EPYC).", "anneals by molecular dynamics, and relaxations with a learned potential, and not DFT, 3 runs (462 to 498 atoms): 740 to 795 s each on one shared H100.", "r²SCAN relaxation of a form of the boundary, in our DFT code, 28 runs (462 to 498 atoms): 225 to 1,409 s each on 32 vCPUs (AMD EPYC, AMD EPYC 9755, Intel Xeon).", "r²SCAN single points of the grains' perfect crystals, in our DFT code, 2 runs (3 atoms): 14 to 84 s each on 16 vCPUs (AMD EPYC 9755).", "r²SCAN relaxation of a form of the boundary, in our DFT code, 4 runs (462 atoms): 21 to 27 s each on one H100.", "r²SCAN single point of the bicrystal, in our DFT code, 2 runs (462 atoms): 88 to 102 s each on one H100.", "PBEsol relaxation of the bulk, in our DFT code (3 atoms): 7 s on 16 vCPUs (AMD EPYC).", "PBEsol single point of the bicrystal, in our DFT code (462 atoms): 55 s on one H100.", "PBEsol single points of the grains' perfect crystals, in our DFT code (3 atoms): 50 s on 16 vCPUs (Intel Xeon).", "RPBE relaxation of the bulk, in our DFT code (3 atoms): 10 s on 16 vCPUs (AMD EPYC).", "RPBE single point of the bicrystal, in our DFT code (462 atoms): 62 s on one H100.", "RPBE single points of the grains' perfect crystals, in our DFT code (3 atoms): 53 s on 16 vCPUs (AMD EPYC 9755).", "r²SCAN transmission in our DFT code, 2 runs (700 atoms): 1,204 to 1,209 s each on one H100.", "PBEsol transmission in our DFT code (700 atoms): 767 s on one H100.", "LAK transmission in our DFT code (700 atoms): 2,038 s on one H100."]}